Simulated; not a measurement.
{"formula": "BaLaPd2Zn2", "space_group": "P-3m1", "property": "relaxed structure and formation energy", "method": {"name": "r²SCAN", "program": "dft", "known_error": "On alloys and other crystals with few anions or none in our tests, it missed measured formation enthalpies by 0.05 eV per atom and volumes by 1.5% on average. Its competing phases and elements may have used one too. Put on one zero, their energies agreed within 0.13 meV per atom in nine of ten, but about one magnetic run in fifty ended in another state."}, "notes": ["A learned potential took the relaxation's first steps, and DFT finished it. No distortion of lower symmetry was looked for, except any that an order of spins or orbitals brings, so the crystal may be unstable against one.", "The hull is built from a list of measured and predicted phases of these elements, in the same method. Most of those were relaxed by a learned potential and then loosely by DFT, which in a few left the potential's cell as it was.", "In our tests the cohesive energies of 22 transition metals missed by 0.4 eV per atom on average, and a compound carries its elements' errors in proportion.", "The states at the Fermi level are averaged over about 0.1 eV.", "Our list of phases has no other structure of this formula, so none was compared."], "structure": {"cell": {"a": 4.504, "c": 8.404}, "sites": [["Ba", "1a", 0, 0, 0], ["La", "1b", 0, 0, 0.5], ["Pd", "2d", "1/3", "2/3", 0.2909], ["Zn", "2d", "1/3", "2/3", 0.7236]], "relaxed_in": "r²SCAN", "before_relaxation": {"source": "a calculated one from the Alexandria database", "space_group": "P-3m1", "cell": {"a": 4.551, "c": 8.372}, "sites": [["Ba", "1a", 0, 0, 0], ["La", "1b", 0, 0, 0.5], ["Pd", "2d", "1/3", "2/3", 0.2919], ["Zn", "2d", "1/3", "2/3", 0.7223]]}}, "values": {"formation_energy_eV_per_atom": -0.629, "energy_above_hull_meV_per_atom": 6, "cohesive_energy_eV_per_atom": 3.48, "band_gap_eV": 0.0, "states_at_fermi_level_per_eV_per_atom": 0.71, "unenhanced_sommerfeld_coefficient_mJ_per_K2_per_mol_of_atoms": 1.66, "density_g_per_cm3": 6.97, "volume_Å3_per_atom": 24.61, "magnetic_order": "none", "dimensions_of_bonding": 3, "is_polar": false, "nearest_neighbours_Å": {"Pd–Zn": 2.6, "La–Pd": 3.14, "Ba–Zn": 3.49}, "neighbours": {"Ba": "6 Zn at 3.49 Å and 6 Pd at 3.57 Å", "La": "6 Pd at 3.14 Å and 6 Zn at 3.21 Å", "Pd": "3 Zn at 2.60 Å, 3 La at 3.14 Å and 3 Ba at 3.57 Å", "Zn": "3 Pd at 2.60 Å, 3 La at 3.21 Å and 3 Ba at 3.49 Å"}, "lowest_mixture_of_other_formulas": [{"formula": "BaPdZn", "space_group": "P6_3/mmc", "share_of_atoms": 0.5, "formation_energy_eV_per_atom": -0.546, "structure_is_from": "OQMD"}, {"formula": "LaPdZn", "space_group": "Pnma", "share_of_atoms": 0.5, "formation_energy_eV_per_atom": -0.723, "structure_is_from": "the Materials Project"}], "energy_above_that_mixture_meV_per_atom": 6}, "notes_on_the_results": {"notes": ["The formation energy is relative to bcc Ba, double hcp La, fcc Pd (ferromagnetic in r²SCAN, unlike the real metal; the moments lower that metal by about 10 meV per Pd atom) and hcp Zn.", "The relaxed crystal is itself among the listed phases, one from Alexandria.", "No lower state came from starting with parallel spins."]}, "run_times": {"relaxation_and_ground_state": ["The learned potential PET-MAD, first guess at the structure, which DFT may not use (6 atoms): 20 s on 4 vCPUs (AMD EPYC).", "r²SCAN single point, 5 runs (6 atoms): from 7 s (243 k-points, light settings) to 17 s (726 k-points) on 4 vCPUs (AMD EPYC), summing to 55 s.", "r²SCAN relaxation (6 atoms, 375 k-points, 5 steps): 18 s on 4 vCPUs (AMD EPYC).", "r²SCAN single point with band energies (6 atoms, 375 k-points, bands at 208 k-points): 27 s on 4 vCPUs (AMD EPYC).", "Together these used 8.0 vCPU-minutes."]}}